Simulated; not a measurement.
{"formula": "Cs2CePmS4", "space_group": "P2/m", "property": "refractive index and optical absorption", "method": {"name": "r²SCAN+rVV10 by independent particles, moved to HSE06's gap, without excitons, local fields, phonons or spin–orbit coupling", "program": "our DFT code", "known_error": "We have no test on magnets or with 4f electrons held in the core, and in our tests on 54 other crystals with direct gaps over 1.2 eV, it missed the refractive index measured below the gap by 3% on average."}, "notes": ["Spin–orbit coupling, which is left out, splits a partly filled f shell, and may change the gap and this spectrum markedly.", "The onsets share the error of HSE06's gap. We have no test on such magnets, and in our tests on 44 magnetic insulators of 3d metals HSE06 missed the measured gap by 0.7 eV on average.", "Coordinates of k are in the reciprocal axes of the conventional cell.", "The remaining notes are on the crystal's structure and ground state.", "Pm is calculated as trivalent, with its 4f electrons held in the core, so their moment and levels are left out. Its PAW file is pslibrary's, regenerated with an added f projector that was set by agreement with VASP.", "r²SCAN leaves the 4f electron of trivalent Ce at the Fermi level, which can make an insulator a metal. A partly filled 4f shell has several states in r²SCAN, and a calculation can end in one that is up to 0.1 eV per atom above the lowest.", "Beside the open 4f shell of trivalent Ce, Eu or Yb, the gap in r²SCAN+rVV10 usually opens at the 4f levels, and was 4 to 8 times too narrow in our tests on five oxides.", "r²SCAN+rVV10 can choose the wrong magnetic order, or give one to a crystal that really has none."], "caution": "Some of these results are doubtful; see the notes after them.", "values": {"refractive_index_at_long_wavelengths": 2.02, "electronic_permittivity": 4.07, "refractive_index_at_589_nm": 2.07, "refractive_index_at_589_nm_by_polarisation": {"perpendicular to the ab plane": 2.02, "along b": 2.1, "along a": 2.1}, "birefringence_at_long_wavelengths": 0.065, "birefringence_at_589_nm": 0.076, "abbe_number": null, "onset_of_direct_absorption_at_1_per_μm_eV": 3.05, "onset_above_band_gap_eV": 0.31, "onset_of_direct_absorption_at_10_per_μm_eV": 5.18, "direct_absorption_at_589_nm_per_μm": 0, "efficiency_of_an_ideal_solar_cell_0.5_μm_thick_by_direct_absorption_percent": 4.4}, "structure": {"cell": {"a": 7.303, "b": 4.216, "c": 8.394, "beta": 106.84}, "sites": [["Cs", "1a", 0, 0, 0], ["Cs", "1e", 0.5, 0.5, 0], ["Ce", "1f", 0, 0.5, 0.5], ["Pm", "1g", 0.5, 0, 0.5], ["S", "2m", 0.2323, 0, 0.6878], ["S", "2n", 0.2737, 0.5, 0.3126]], "relaxed_in": "r²SCAN+rVV10", "starting_structure": "a calculated one from the Alexandria database"}, "ground_state": {"method": "r²SCAN+rVV10", "program": "our DFT code", "energy_above_hull_meV_per_atom": 3, "magnetic_order_without_the_4f_moments_of_Pm": "ferromagnetic", "kind_of_order_is_decided_in_this_method": false}, "notes_on_the_results": {"notes": ["Every transition is moved up by 2.19 eV, which makes the least direct gap 2.74 eV, as in HSE06. That is also its band gap.", "The transition across r²SCAN+rVV10's least direct gap, at the zone-boundary point k = (0.5, 0.5, −0.5), is weak: its Kane energy 2|p|²/m is 0.03 eV, as a mean over polarisations. That is summed over the 2 transitions within about 0.03 eV of the lowest. The first transition at that point whose mean Kane energy is 1 eV or more lies 2.28 eV higher.", "Direct absorption that is under 1 per μm, but can still matter in a thick piece, begins at the least direct gap of 2.74 eV.", "Some polarisation reaches 1 per μm at 2.91 eV, but from 4.11 to 4.88 eV none does, and only at 5.03 eV do they all. The first polarisation lies nearly perpendicular to the bc plane and the last at 31° from a, 44° apart. In between, the strongest absorption falls back to 0.48 per μm, at 3.87 eV.", "Up to 10 eV, the mean ε₂, smoothed by 0.1 eV, has peaks of 0.20 at 3.2 eV, 4.9 at 6.2 eV and 8.5 at 9.3 eV.", "The mean index rises by 0.0463 from 656 to 486 nm, for an Abbe number of 23.2, which doesn't count, since the crystal absorbs at or near those wavelengths.", "Sunlight (AM1.5G) offers 3.6 mA/cm² above the band gap of 2.74 eV, of which a film 500 nm thick on a mirror, with no reflection at its front, absorbs 2.0. With only the radiative loss of a perfect absorber with that gap, a film's efficiency would be 4.4%. That is as uncertain as the absorption near the edge.", "The shift exceeds the gap that it corrects, so the strength of the absorption near the edge is uncertain. Where that absorption is strong, the index is uncertain too, even at long wavelengths. In a magnet one shift for all transitions is crude, and those within an ion's own shell, which colour many such crystals, are missing. The 4f electrons of Pm are held in the core, so every transition from or to them is missing, and the real crystal can absorb light below these onsets. r²SCAN+rVV10 misplaces the f levels of Ce, so the transitions from or to them are unreliable.", "A weaker band lies below the main absorption, and the onset at 1 per μm may be either's.", "The remaining notes are on the crystal's structure and ground state.", "The magnetic order is undecided, since the lowest states are too close to rank with confidence.", "The gap depends on the order: in r²SCAN+rVV10 and on the same k-points, another state, with opposed spins and no net moment, has a gap that is 0.06 eV wider."]}, "run_times": {"this_property": ["Our DFT code, HSE06 single point with band energies (8 atoms, 45 k-points, bands at 7 k-points, spin-polarised): 4.2 min on 16 vCPUs (Intel Xeon).", "Our DFT code, r²SCAN+rVV10 single point with independent-particle optics, 2 runs (8 atoms, 160 k-points, spin-polarised): 44 s (1 k-point for the optics, 31 empty bands) and 5.7 min (61 empty bands, k·p interpolation between the k-points) on 16 vCPUs (Intel Xeon).", "Together these used 2.8 vCPU-hours."]}}